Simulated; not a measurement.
{"formula": "Sr2Si", "space_group": "Pnma", "property": "electronic permittivity and Born charges", "method": {"name": "HSE06 perturbation theory, with the ions held, on the structure from r²SCAN", "program": "dft", "known_error": "In our tests of HSE06 on 19 crystals without moments, the electronic permittivity was typically 2% from the measured one, and at worst 35% too low."}, "notes": ["The structure's stability wasn't tested in HSE06."], "caution": "Some of these results are doubtful; see the notes after them.", "structure": {"cell": {"a": 8.132, "b": 5.142, "c": 9.58}, "sites": [["Sr", "4c", 0.0187, 0.25, 0.1739], ["Sr", "4c", 0.1506, 0.25, 0.5785], ["Si", "4c", 0.2532, 0.25, 0.8985]], "relaxed_in": "r²SCAN", "starting_structure": "a measured one from the Crystallography Open Database"}, "values": {"electronic_permittivity": null, "refractive_index": null, "principal_refractive_indices": null, "birefringence": null, "reflectance_below_the_gap": null, "electronic_polarisability_Å3_per_formula_unit": null, "electronic_permittivity_tensor": null, "born_charges_e": null}, "ground_state": {"method": "r²SCAN", "program": "dft", "energy_above_hull_meV_per_atom": 0, "magnetic_order": "none"}, "notes_on_the_results": {"notes": ["The numbers that follow are only as calculated, and are too unsure to count as results. The response to a field didn't converge with the k-points of our usual mesh, and no finer one was run.", "Electronic permittivity ε∞, with the ions held: 11.71 along a, 10.92 along b and 11.20 along c, with a mean of 11.28. Well below the gap and above the vibrations, the mean gives a refractive index of 3.358, and the birefringence is 0.118.", "Born charges in e, as means over directions: Sr1 +2.20 (principal values +2.04, +2.15 and +2.40), Sr2 +1.64 (principal values +1.50, +1.57 and +1.85), Si −3.84.", "Where the gap without exact exchange is narrow or closed, as it is here, HSE06's electronic permittivity can be far off.", "The remaining notes are on the crystal's structure and ground state.", "At its size, the gap in r²SCAN is typically 20 to 40% too narrow, by our tests, and can be under half the real one."]}, "run_times": {"this_property": ["HSE06 single point (12 atoms, 24 k-points): 16 s on 16 vCPUs (AMD EPYC).", "HSE06 DFPT permittivity and Born charges with their ground state (12 atoms, 24 k-points): 15 min on 32 vCPUs (AMD EPYC).", "Together these used 8.0 vCPU-hours."]}}